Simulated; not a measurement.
{"formula": "Cd3Se2S", "space_group": "Cc", "property": "point defect", "of": {"defect": "Se vacancy", "site": ["Se", "4a", 0.3802, 0.084, 0.1332]}, "method": {"name": "r²SCAN+rVV10 supercell at one k-point, searched from several starting structures in PBEsol, corrected for its size, and set against HSE06's band edges", "program": "VASP 6.6.1, with our DFT code for the band edges and the permittivity, and pydefect 0.10.1 for the correction", "known_error": "Seven anion vacancies' levels were 0.6 eV from measured ones on average; formation energies were 0.5 eV off for Schottky and Frenkel pairs, nearly all in halides, and a like calculation of neutral oxygen vacancies was 0.8 eV off."}, "notes": ["The remaining notes are on the crystal's structure and ground state.", "The gap in r²SCAN+rVV10 is typically 20 to 30% too narrow, by our tests."], "caution": "Some of these results are doubtful; see the notes after them.", "structure": {"cell": {"a": 7.366, "b": 12.766, "c": 7.362, "beta": 109.42}, "sites": [["Cd", "4a", 0, 0.0779, 0], ["Cd", "4a", 0.0025, 0.2439, 0.5121], ["Cd", "4a", 0.0154, 0.4163, 0.0131], ["Se", "4a", 0.3802, 0.084, 0.1332], ["Se", "4a", 0.3814, 0.2524, 0.6327], ["S", "4a", 0.3809, 0.4185, 0.1338]], "relaxed_in": "r²SCAN+rVV10", "starting_structure": "a calculated one from the Alexandria database"}, "values": {"host_band_gap_eV": 1.69, "stable_charges": [2, 0], "transition_levels": [{"charges": "+2/0", "above_valence_band_eV": 0.99, "below_conduction_band_eV": 0.7}], "formation_energy_with_fermi_level_at_valence_band_top_eV": {"+2": -0.47, "0": 1.51, "-1": 3.91, "-2": 5.62}, "formation_energy_with_fermi_level_in_mid_gap_eV": 1.22, "growth_for_these_energies": {"favours_the_defect": "most", "chemical_potentials_from_elements_at_0_K_eV": {"Se": -1.45}, "in_equilibrium_with": ["elemental Cd", "solid CdS from the Materials Project"]}, "opposite_growth": {"chemical_potentials_from_elements_at_0_K_eV": {"Se": 0.0}, "in_equilibrium_with": ["elemental Se"], "adds_to_formation_energy_eV": 1.45}}, "ground_state": {"method": "r²SCAN+rVV10", "program": "our DFT code", "energy_above_hull_meV_per_atom": 3, "magnetic_order": "none"}, "notes_on_the_results": {"notes": ["Charges from +2 to −2 were calculated, in a supercell of 48 atoms whose images lie 11.2 Å apart. There, at one mean-value k-point, away from Γ, VASP relaxed 14 defect structures with PBEsol, and then, with r²SCAN+rVV10, the best at each charge that the defect held. A relaxation stops, often at its first step in the second functional, once it is predicted to gain under 4 meV more in the first or 8 meV in the second, and that gain is counted. One that runs out of steps may have up to 50 meV left. The size correction (after Kumagai and Oba) uses a static permittivity of 9.6. Of two sites it is on the one that is lowest at a charge of +2, by 0.00 eV in PBEsol. Its other charges were started only there, and on another site its levels may differ.", "Aligned by the mean electrostatic potential, HSE06's valence-band top lies 0.29 eV below r²SCAN+rVV10's, and its conduction-band bottom 0.25 eV above r²SCAN+rVV10's, whose gap is 1.14 eV with the supercell's settings. Unless it is said below, a deep level stays put while those edges move, so its depth changes by that edge's shift.", "The level (+2/0) takes more than one electron at once (negative U), and there the charge +1 lies 0.62 eV higher by a hydrogen-like estimate.", "At a charge of +2, its 4 nearest Cd (at first 2.64 Å away) move about 0.6 Å outwards. At a charge of 0, its 4 nearest Cd (at first 2.64 Å away) move by up to 0.5 Å outwards and 0.7 Å inwards.", "At a charge of −2 it or the atoms near it can rearrange, but the best such structure that was found misses being stable by 0.73 eV where it comes nearest: its 4 nearest Cd (at first 2.64 Å away) move about 0.6 Å inwards.", "These energies put the crystal 3 meV per atom above its competing phases of other formulas, which is within the functional's error, so it is taken as level with them, which narrows the chemical potentials' range or fixes them.", "With the Fermi level less than 0.24 eV above the valence-band top its energy is below zero, so it would form until it had pushed the Fermi level back.", "At a charge of −1, where it isn't stable, the last carriers may be the band's own, which only so small a cell holds near the defect."]}, "run_times": {"this_property": ["Our DFT code, r²SCAN single point, 2 runs (12 atoms): 14 s (3×3×3 k-mesh) and 37 s (5×5×5 k-mesh) on 4 vCPUs (AMD EPYC).", "Our DFT code, r²SCAN single point with band energies (12 atoms, 3×3×3 k-mesh, bands at 78 k-points): 16 s on 16 vCPUs (AMD EPYC).", "Our DFT code, r²SCAN single point with band energies, 2 runs (12 atoms): 17 s (4×4×4 k-mesh, bands at 4 k-points) and 18 s (3×3×3 k-mesh, bands at 11 k-points) on 4 vCPUs (AMD EPYC).", "Our DFT code, HSE06 single point with band energies (12 atoms, 60 k-points, bands at 1 k-point): 3.4 min on 16 vCPUs (AMD EPYC).", "Our DFT code, r²SCAN DFPT Γ-point phonons, permittivity and Born charges with their ground state (12 atoms, 80 k-points, 6×6×6 k-mesh for the density and further k-points of its own for the field's response): 5.8 min on 16 vCPUs (AMD EPYC).", "pydefect, finite-size charge corrections, 14 runs: 2 to 3 s each on 4 vCPUs, summing to 29 s.", "Its runs, timed or not, include those on the perfect crystal, and any on an element, but not those behind its hull of competing phases."]}}